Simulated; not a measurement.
{"formula": "SrCa2Mg2", "space_group": "P4/mbm", "property": "electric field gradients and quadrupole couplings", "method": {"name": "r²SCAN", "program": "dft", "known_error": "In our tests on 74 crystals, 83 quadrupole couplings of various elements lay typically 10% from the measured ones, and within 25% four times in five, though small ones can be far off."}, "notes": ["The gradients are for atoms at rest. Vzz is the tensor's principal value of largest size. A coupling is the size of eQVzz/h, for the isotope's tabulated quadrupole moment Q (Stone, IAEA, INDC(NDS)-0833, 2021)."], "caution": "Some of these results are doubtful; see the notes after them.", "values": {"sites": {"Sr": {"Vzz_1e21_V_per_m2": 1.96, "asymmetry": 0.0, "isotope": "87Sr", "quadrupole_coupling_size_MHz": 14.5, "highest_NQR_line_MHz": 2.41}, "Ca": {"Vzz_1e21_V_per_m2": 1.11, "asymmetry": 0.79, "isotope": "43Ca", "quadrupole_coupling_size_MHz": 1.09, "highest_NQR_line_MHz": 0.219}, "Mg": {"Vzz_1e21_V_per_m2": -0.2, "asymmetry": 0.5, "Vzz_axis": "at right angles to c", "isotope": "25Mg", "quadrupole_coupling_size_MHz": 0.962, "highest_NQR_line_MHz": 0.276}}}, "structure": {"cell": {"a": 9.713, "c": 3.738}, "sites": [["Sr", "2a", 0, 0, 0], ["Ca", "4g", 0.1305, 0.6305, 0], ["Mg", "4h", 0.3355, 0.8355, 0.5]], "relaxed_in": "r²SCAN", "starting_structure": "a calculated one from the Alexandria database"}, "ground_state": {"method": "r²SCAN", "program": "dft", "energy_above_hull_meV_per_atom": 68, "magnetic_order": "none"}, "notes_on_the_results": {"notes": ["At Sr and Ca, a coarser mesh of k-points may change the gradient by up to a quarter, or by 0.04 × 10²¹ V/m² where it is small.", "The remaining notes are on the crystal's structure and ground state.", "Another structure of this formula, one from Alexandria in space group P2_1/m, lies 14 meV per atom below the crystal."]}, "run_times": {"this_property": ["r²SCAN single point with electric field gradients, 2 runs (10 atoms): 11 s (550 k-points) and 16 s (1,100 k-points) on 16 vCPUs (Intel Xeon)."]}}